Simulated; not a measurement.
{"formula": "MgSn", "space_group": "C2/m", "property": "orbital make-up of the electronic states", "method": {"name": "r²SCAN, with Löwdin's projections of the states", "program": "our DFT code", "known_error": "In our tests on 61 crystals, our DFT code and VASP agreed within 0.05 eV on a centre and 1 point on a share nine times in ten, but another choice of orbitals often changes a share by 10 to 60% of itself, and typically moves a centre by 0.1 eV, or by 0.3 for an early metal's d and 0.7 for a metal's p."}, "notes": ["Our DFT code projects the states on free atoms' orbitals, made orthogonal by Löwdin's method, and our own script averages over energy, so counts and shares are approximate.", "A shell's centre is the mean energy of the middle 80% of its filled states, over all its element's atoms, and its marks are the means around their 10% and 90% points. Its count includes its share of the bonds, so a formally empty shell has one too.", "Energies are from the Fermi level, and states are counted down to −17 eV. A shell may have gaps between its marks, so its centre is a mean and needn't be a level. Weight in a distant band can pull a mark far out, and the centre too.", "Densities of states are of both spins, and are converged to about 5%, except beside narrow peaks and in dips. Those at the Fermi level are averaged over about 0.1 eV, so beside a steep edge they take in its tail.", "The rest of the states lies in shells that aren't named, such as most elements' outer s, or in no orbital, as between the atoms. Most metals' empty p shells aren't projected on, so their neighbours' counts and shares take in part of that weight.", "These states are calculated without spin–orbit coupling, which would split Sn 5p.", "The remaining notes are on the crystal's structure and ground state.", "r²SCAN puts grey tin, the reference for Sn, about 0.1 eV per atom too far below white tin, the metal (against the real difference in Mehl et al., arXiv:2010.07168). So a metal's formation energy can be about 0.1 eV too high for each Sn atom, as our fit to measured intermetallics also finds, with a wide scatter. That changes its energy above the hull only where elemental Sn is a competing phase."], "caution": "The crystal's structure or ground state is in some doubt; see the notes after the results.", "structure": {"cell": {"a": 11.508, "b": 3.405, "c": 5.093, "beta": 106.93}, "sites": [["Mg", "4i", 0.1294, 0, 0.2664], ["Sn", "4i", 0.388, 0, 0.2466]], "relaxed_in": "r²SCAN", "starting_structure": "a calculated one from the Alexandria database"}, "values": {"filled_shells": {"Sn 5s": {"electrons_per_atom": 1.7, "centre_eV": -7.14, "lower_mark_eV": -9.7, "upper_mark_eV": -2.4}, "Sn 5p": {"electrons_per_atom": 3.4, "centre_eV": -2.77, "lower_mark_eV": -6.5, "upper_mark_eV": -0.6}}, "states_at_the_fermi_level_per_eV_per_atom": 0.37, "mean_states_per_eV_per_atom_in_ranges_from_the_fermi_level": {"−1.5 to 0 eV": 0.41, "−0.3 to 0 eV": 0.4, "0 to 0.3 eV": 0.34, "0 to 1.5 eV": 0.37}, "shares_at_the_fermi_level_percent": {"Sn 5p": 69, "Sn 5s": 8, "the rest": 23}, "states_at_the_fermi_level_per_eV_per_atom_of_its_element": {"Sn 5s": 0.056, "Sn 5p": 0.5}}, "ground_state": {"method": "r²SCAN", "program": "our DFT code", "energy_above_hull_meV_per_atom": 120, "magnetic_order": "none"}, "notes_on_the_results": {"notes": ["Within 1.5 eV of the Fermi level the density of states, per eV and atom and averaged over about 0.1 eV, is highest (0.52) at the upper end of that range. Within 1.5 eV of the Fermi level it is lowest (0.33) at +0.25 eV.", "The remaining notes are on the crystal's structure and ground state.", "Another structure of this formula, one from the Materials Project in space group R-3m, lies 16 meV per atom below the crystal."]}, "run_times": {"this_property": ["Our DFT code, r²SCAN single point with density of states (4 atoms, 847 k-points, 5,600-point k-mesh for the density of states): 14 s on 16 vCPUs (AMD EPYC)."]}}